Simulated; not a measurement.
{"formula": "VOCl3", "space_group": "Pnma", "property": "band gap", "method": {"name": "HSE06, without phonons or spin–orbit coupling, but for the values that name the coupling", "program": "dft", "known_error": ""}, "notes": ["HSE06's band edges were sought on its k-mesh, at points where the ground state's bands lie at or near their edges, and where its own levels pointed to a narrower gap. So a place that symmetry doesn't fix is usually taken from those bands, and is only rough.", "Coordinates of k are in the reciprocal axes of the conventional cell."], "values": {"band_gap_eV": 3.88, "gap_type": "direct", "valence_top_at": "near k = (0.42, 0, 0)", "conduction_bottom_at": "near k = (0.42, 0, 0)", "least_direct_gap_eV": 3.88, "band_gap_with_spin_orbit_eV": 3.87}, "structure": {"cell": {"a": 4.828, "b": 9.109, "c": 11.241}, "sites": [["V", "4c", 0.1331, 0.25, 0.0448], ["O", "4c", 0.3094, 0.25, 0.4513], ["Cl", "4c", 0.2557, 0.25, 0.8623], ["Cl", "8d", 0.2294, 0.5555, 0.6327]], "relaxed_in": "r²SCAN+rVV10", "starting_structure": "a calculated one from the Materials Project"}, "ground_state": {"method": "r²SCAN+rVV10", "program": "dft", "energy_above_hull_meV_per_atom": 7, "band_gap_eV": 2.84, "magnetic_order": "none"}, "notes_on_the_results": {"notes": ["The conduction bands are as low at the zone-boundary point k = (0.5, 0, 0), to within 0.01 eV.", "The gap with spin–orbit coupling is HSE06's, less the 0.01 eV that the coupling takes from the gap in r²SCAN on this structure.", "The remaining notes are on the crystal's structure and ground state.", "The crystal lies 7 meV per atom above another structure of this formula, one built by analogy with a form of NbOCl₃, in space group P-42_1m."]}, "run_times": {"this_property": ["HSE06 single point with band energies (20 atoms, 30 k-points, bands at 8 k-points): 28 s on 32 vCPUs (AMD EPYC).", "r²SCAN single point, 2 runs (20 atoms): 11 s (24 k-points) and 18 s (84 k-points) on 4 vCPUs (AMD EPYC).", "r²SCAN single point with band energies (20 atoms, 24 k-points, bands at 55 k-points): 13 s on 16 vCPUs (AMD EPYC).", "r²SCAN single point with band energies, 2 runs (20 atoms, 24 k-points): 11 s (bands at 6 k-points) and 13 s (bands at 13 k-points) on 4 vCPUs (AMD EPYC).", "r²SCAN+SOC single point with band energies (20 atoms, 24 k-points, with a search for the band edges over many further k-points): 22 s on 16 vCPUs (AMD EPYC).", "Together these used 28 vCPU-minutes.", "Of these, the runs added for a study of the band edges with spin–orbit coupling (methods run: r²SCAN, r²SCAN+SOC) used 13 vCPU-minutes.", "A calculation may also rest on runs that weren't added for it."]}}